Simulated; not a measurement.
{"formula": "Y6BiSb2Te3", "space_group": "C2/m", "property": "relaxed structure and formation energy", "method": {"name": "r²SCAN+rVV10", "program": "dft"}, "notes": ["A learned potential took the relaxation's first steps, and DFT finished it. No distortion of lower symmetry was looked for, except any that an order of spins or orbitals brings, so the crystal may be unstable against one.", "The values with spin–orbit coupling rest on a further run, with no atom moved. All the others leave it out.", "The hull is built from a list of measured and predicted phases of these elements, in the same method. Most of those were relaxed by a learned potential and then loosely by DFT, which in a few left the potential's cell as it was.", "In our tests the cohesive energies of 22 transition metals missed by 0.4 eV per atom on average, and a compound carries its elements' errors in proportion.", "Without spin–orbit coupling, which lowers free atoms of Tl, Pb, Bi and Po, the cohesive energy is too high.", "The states at the Fermi level are averaged over about 0.1 eV.", "A label such as Y1 counts that element's sites, in the structure's order.", "The formation energy is relative to hcp Y (ferromagnetic in r²SCAN+rVV10, unlike the real metal; the moments lower that metal by about 40 meV per Y atom), rhombohedral Bi, rhombohedral Sb and trigonal Te.", "Our list of phases has no other structure of this formula, so none was compared."], "structure": {"cell": {"a": 19.05, "b": 4.371, "c": 8.749, "beta": 103.05}, "sites": [["Y", "4i", 0.1669, 0, 0.0929], ["Y", "4i", 0.1695, 0, 0.5771], ["Y", "4i", 0.4965, 0, 0.7494], ["Bi", "2a", 0, 0, 0], ["Sb", "4i", 0.3331, 0, 0.6662], ["Te", "2c", 0, 0, 0.5], ["Te", "4i", 0.3345, 0, 0.1664]], "relaxed_in": "r²SCAN+rVV10", "before_relaxation": {"source": "a calculated one from the Alexandria database", "space_group": "C2/m", "cell": {"a": 19.19, "b": 4.397, "c": 8.791, "beta": 103.28}, "sites": [["Y", "4i", 0.1676, 0, 0.0932], ["Y", "4i", 0.1697, 0, 0.5772], ["Y", "4i", 0.4964, 0, 0.7486], ["Bi", "2a", 0, 0, 0], ["Sb", "4i", 0.3331, 0, 0.6662], ["Te", "2c", 0, 0, 0.5], ["Te", "4i", 0.3348, 0, 0.1666]]}}, "values": {"formation_energy_eV_per_atom": -1.473, "energy_above_hull_meV_per_atom": 3, "cohesive_energy_eV_per_atom": 4.95, "band_gap_eV": 0.0, "states_at_fermi_level_per_eV_per_atom": 0.39, "unenhanced_sommerfeld_coefficient_mJ_per_K2_per_mol_of_atoms": 0.92, "density_g_per_cm3": 6.41, "volume_Å3_per_atom": 29.57, "magnetic_order": "none", "formation_energy_with_spin_orbit_eV_per_atom": -1.465, "band_gap_with_spin_orbit_eV": 0.0, "states_at_fermi_level_with_spin_orbit_per_eV_per_atom": 0.39, "dimensions_of_bonding": 3, "is_polar": false, "nearest_neighbours_Å": {"Y–Sb": 3.03, "Y–Bi": 3.09, "Y–Te": 3.1}, "neighbours": {"Y1": "2 Sb at 3.04 Å, 1 Bi at 3.10 Å and 3 Te (1 at 3.11 and 2 at 3.15 Å)", "Y2": "3 Sb at 3.04 Å and 3 Te at 3.15 Å", "Y3": "1 Sb at 3.03 Å, 2 Bi at 3.09 Å and 3 Te (2 at 3.10 and 1 at 3.14 Å)", "Bi": "6 Y (4 at 3.09 and 2 at 3.10 Å) [octahedron]", "Sb": "6 Y (1 at 3.03 and 5 at 3.04 Å) [octahedron]", "Te1 and Te2": "6 Y at 3.10 to 3.15 Å [TeY₆ octahedron]"}, "lowest_mixture_of_other_formulas": [{"formula": "Y2SbTe", "space_group": "R-3m", "share_of_atoms": 0.667, "formation_energy_eV_per_atom": -1.527, "structure_is_by_analogy": true}, {"formula": "Y4Bi3Te", "space_group": "I4/mmm", "share_of_atoms": 0.222, "formation_energy_eV_per_atom": -1.272, "structure_is_from": "Alexandria"}, {"formula": "YTe", "space_group": "P6_3/mmc", "share_of_atoms": 0.111, "formation_energy_eV_per_atom": -1.578, "structure_is_by_analogy": true}], "energy_above_that_mixture_meV_per_atom": 3}, "notes_on_the_results": {"notes": ["Through its 3 Te, each Y shares edges with 3 Y, and corners with 9 Y (Y–Te–Y 88 to 180°). That count leaves out Bi and Sb.", "The YTe in the mixture lies 35 meV per atom below a measured form, which is in space group Fm-3m (COD 9008769).", "No lower state came from starting with parallel spins."], "on_the_method": {"known_error": "On compounds with a large volume per atom in our tests, it missed measured formation enthalpies by 0.06 eV per atom and volumes by 1.7% on average. Its competing phases and elements may have used any of our builds. Put on one zero, their energies agreed within 0.13 meV per atom in nine of ten, but about one magnetic run in fifty ended in another state."}}, "run_times": {"relaxation_and_ground_state": ["The learned potential PET-MAD, first guess at the structure, which DFT may not use (12 atoms): 12 s on 4 vCPUs (Intel Xeon).", "r²SCAN+rVV10 single point (12 atoms, 36 k-points, spin-polarised): 23 s on 4 vCPUs (AMD EPYC).", "r²SCAN+rVV10 single point, 4 runs (12 atoms): from 7 s (96 k-points, light settings) to 15 s (288 k-points) on 16 vCPUs (AMD EPYC), summing to 44 s.", "r²SCAN+rVV10 relaxation, 2 runs (12 atoms): 17 s (120 k-points, 5 steps) and 27 s (288 k-points, 4 steps) on 16 vCPUs (AMD EPYC).", "r²SCAN+rVV10 single point with band energies (12 atoms, 144 k-points, bands at 204 k-points): 21 s on 16 vCPUs (AMD EPYC).", "r²SCAN+rVV10 single point with density of states (12 atoms, 64 k-points, 512-point k-mesh for the density of states): 20 s on 16 vCPUs (AMD EPYC).", "r²SCAN+rVV10+SOC single point with density of states (12 atoms, 64 k-points, 512-point k-mesh for the density of states): 60 s on 16 vCPUs (AMD EPYC).", "Together these used 53 vCPU-minutes."]}}